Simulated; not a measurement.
{"what": "The least recoil energy that knocks O off a surface, as in sputtering and in the ion step of plasma atomic layer etching", "surface": "fluorinated α-Al₂O₃(0001), with 5.1 terminal F and 5.1 bridging F per nm²", "kick": "It's given to the O atom, along the outward normal.", "series": "Other records change the material, its ending, the modifier, its coverage, the kicked atoms or the angle.", "method": "Born–Oppenheimer molecular dynamics in plane-wave PAW DFT, with r²SCAN in VASP, a cutoff of 400 eV and no dipole correction. It has Γ alone, Gaussian smearing of 0.08 eV, whose free energy it follows, and the PAW files Al, F and O.", "search": "The kicked atoms are given one common velocity, and the rest start still, at 0 K. Velocity Verlet moves them on VASP's forces, with no thermostat and a time step that keeps each move under about 0.1 Å. As bonds stretch, the electrons are solved again from spin-polarised starts, and a lower state is taken. A trial near the threshold then goes back to about where that state became the lower. The energy that it still gains is added to the outward motion of the kicked atoms and their ligands. A trial ends once the leading atom has turned back, or has come clear, with whatever it carries, by 2.5 Å more than the covalent radii's sum and at least 4 Å, or by 0.8 Å less once it's over the whole slab and pulled by under 0.2 eV/Å. One that does neither in 1.6 ps or 700 steps, or that nears the slab's next image, counts as not leaving. One that is clear counts as leaving if it has energy to spare. That is its kinetic energy along the normal, less the binding that remains and the numerical drift of the total energy, of which a hot molecule, or one with atoms that weren't kicked, is charged only its rise's share. The binding comes from the slab and the fragment calculated apart, each neutral and as it stands. Kicks are tried until one that takes it off and one that doesn't lie within 6%. That assumes that a stronger kick never does less, which can fail where the atom runs into others or can take them with it. Where that seemed likely, a weaker kick was tried too.", "limits": "This is one site and one direction, and counts only the first flight. What leaves is taken to be neutral, and the electrons stay in their lowest state that was found. Their total spin is free to change, which a real flight may be too quick for, and would then cost more. There are no vibrations, which would spread the threshold, and no spin–orbit coupling, which would lower it for a heavy open-shell atom. It isn't the ion energy at which sputtering begins, since an ion passes on only part of its energy, and that has to be turned outwards.", "check_against_measurements": "Three thresholds in r²SCAN were checked against electron-beam damage. A threshold's largest part is the energy to free an atom, which was checked by 24 elements' cohesive energies, without zero-point or spin–orbit terms. In r²SCAN those are a mean of 0.36 eV (6%) off, and the differences between elements 0.51 eV (25%), of which 94% have the right sign. The three thresholds meet the marks that were set beforehand, and those differences miss theirs, of 20%. Neither check has a surface of this sort, so it's unchecked.", "slab": "Al₅₆F₂₈O₇₀, over 137 Å². The slab was cut from the bulk crystal, with 4 Al–O₃–Al layers, of which the lowest is held. Some of the top layer's O were each exchanged for two F, at places that were sought with the learned potential PET-MAD and ranked in r²SCAN+rVV10. Its back has the same ending, which is held too. Its lattice is r²SCAN+rVV10's, from our DFT code. Its free atoms were relaxed in r²SCAN in VASP, to a largest force of 0.04 eV/Å.", "threshold_in_r²SCAN": {"eV": 13.5, "between_eV": [13.16, 13.76], "found": "as the middle of those two kicks, to within 2.2%", "the_O_leaves_just_above_it_as": "O", "ratio_to_the_frozen_removal_energy": 1.34}, "the_kicked_atoms": {"about": "In r²SCAN, before the kick. Bonds are judged by distance, up to 1.25 times the covalent radii's sum, but none is counted between a compound's cations, and only one for an H on a non-metal. Bader's charges scatter by about 0.1 e between like atoms.", "kicked_mass_Da": 16.0, "depth_of_the_O_under_the_highest_atom_Å": 2.37, "bonds_to_the_rest_Å": {"O–Al": [1.75, 1.78, 1.89]}, "in_the_way": "Going straight, a kicked O would pass 1.57 Å from Al 144. They're 1.75 Å apart at rest, and their covalent radii sum to 1.87. So it probably has to squeeze past, and the threshold may not be a measure of its bonds alone.", "Bader_charges_e": {"the_kicked_O": -1.63, "mean_of_the_atoms_that_hold_it": {"Al": 2.51}}, "the_slab's_gap_on_these_k_points_eV": 6.56}, "frozen_removal_energy": {"about": "The energy to take the kicked atoms far away with every atom frozen, theirs and the slab's, as single points on the r²SCAN structure. The slab and the free atoms are each neutral, and each the lowest that a few starting spins led to. The other methods start from r²SCAN's electronic states, and only rVV10 has long-range dispersion. Nothing relaxes, so it's more than a desorption energy.", "eV": {"r²SCAN": 10.07, "r²SCAN+rVV10": 10.16, "PBEsol": 10.09, "RPBE": 9.11, "HSE06": 9.63}, "the_methods": "agree that it costs energy", "spread_eV": 1.04, "spread_%_of_r²SCAN's": 10.4, "moments_in_r²SCAN_μB": {"free O": 2, "the slab that is left": 0.0}}, "trials_in_r²SCAN": [{"kick_eV": 13.16, "outcome": "the O turned back", "after_fs": 130, "steps_calculated": 88, "highest_rise_Å": 3.84, "drift_of_the_total_energy_%_of_the_kick": 0.8}, {"kick_eV": 13.76, "outcome": "O leaves", "after_fs": 75, "steps_calculated": 73, "highest_rise_Å": 4.51, "kinetic_energy_along_the_normal_eV": 1.18, "binding_that_remains_eV": 0.06, "spare_eV": 0.96, "gained_by_changes_of_spin_state_eV": 0.15, "drift_of_the_total_energy_%_of_the_kick": 1.2}, {"kick_eV": 14.39, "outcome": "O leaves", "after_fs": 64, "steps_calculated": 69, "highest_rise_Å": 4.53, "kinetic_energy_along_the_normal_eV": 2.27, "binding_that_remains_eV": 0.09, "spare_eV": 2.04, "drift_of_the_total_energy_%_of_the_kick": 0.9}], "least_energy_of_a_particle_that_could_give_the_kick": {"about": "By the kinematics of one elastic head-on collision, from the r²SCAN threshold. They hold only for one direct hit from behind the atom, as by an electron that has crossed a thin foil, and aren't thresholds for a plasma's ions.", "an_ion_eV": {"He": 21.0, "Ne": 13.6, "Ar": 16.5, "Kr": 25.0, "Xe": 34.8}, "an_electron_keV": 90.2}, "tests_of_the_method": {"The frozen removal energy in r²SCAN on a shifted 2×2 mesh": {"eV": 10.08, "difference_eV": 0.02, "difference_%": 0.1}}, "structure": {"about": "In Å, with atoms counted from 0.", "cell": [[12.576, 0.0, 0.0], [-6.288, 10.891, 0.0], [0.0, 0.0, 25.1]], "symbols": ["F", "F", "F", "F", "F", "F", "F", "Al", "Al", "Al", "Al", "Al", "Al", "Al", "F", "F", "F", "F", "F", "F", "F", "O", "O", "O", "O", "O", "O", "O", "O", "O", "O", "O", "O", "O", "O", "Al", "Al", "Al", "Al", "Al", "Al", "Al", "Al", "Al", "Al", "Al", "Al", "Al", "Al", "O", "O", "O", "O", "O", "O", "O", "O", "O", "O", "O", "O", "O", "O", "O", "O", "O", "O", "O", "O", "O", "Al", "Al", "Al", "Al", "Al", "Al", "Al", "Al", "Al", "Al", "Al", "Al", "Al", "Al", "O", "O", "O", "O", "O", "O", "O", "O", "O", "O", "O", "O", "O", "O", "O", "O", "O", "O", "O", "O", "O", "Al", "Al", "Al", "Al", "Al", "Al", "Al", "Al", "Al", "Al", "Al", "Al", "Al", "Al", "O", "O", "O", "O", "O", "O", "O", "O", "O", "O", "O", "O", "O", "O", "F", "F", "F", "F", "F", "F", "F", "Al", "Al", "Al", "Al", "Al", "Al", "Al", "F", "F", "F", "F", "F", "F", "F"], "positions": [[6.331, 10.783, 2.0], [-0.848, 4.56, 2.0], [2.74, 7.672, 2.0], [-1.755, 9.225, 2.0], [3.639, 3.002, 2.001], [7.23, 6.113, 2.001], [8.126, 1.446, 2.001], [-1.766, 9.503, 3.603], [0.031, 0.167, 3.603], [3.624, 3.28, 3.603], [-0.867, 4.836, 3.604], [7.217, 6.391, 3.604], [2.726, 7.947, 3.604], [8.114, 1.724, 3.604], [6.639, 9.364, 4.318], [3.046, 6.253, 4.318], [-1.444, 7.808, 4.318], [-0.547, 3.14, 4.318], [7.538, 4.697, 4.318], [3.944, 1.584, 4.319], [8.436, 0.03, 4.319], [9.409, 2.628, 4.357], [1.325, 1.072, 4.357], [-0.472, 10.407, 4.357], [0.427, 5.74, 4.357], [-4.065, 7.296, 4.357], [4.918, 4.184, 4.357], [4.02, 8.852, 4.357], [-3.267, 9.957, 4.384], [-2.368, 5.29, 4.385], [11.106, 0.622, 4.385], [1.225, 8.402, 4.385], [2.123, 3.734, 4.385], [5.716, 6.846, 4.385], [6.614, 2.178, 4.385], [9.102, 4.145, 5.221], [1.017, 2.589, 5.221], [5.508, 1.033, 5.221], [0.118, 7.257, 5.221], [3.712, 10.369, 5.221], [-4.372, 8.813, 5.221], [4.61, 5.701, 5.221], [2.662, 0.47, 5.54], [10.747, 2.026, 5.539], [-2.727, 6.694, 5.54], [5.357, 8.249, 5.54], [1.764, 5.138, 5.539], [0.866, 9.805, 5.541], [6.255, 3.582, 5.54], [9.609, 0.9, 6.466], [-4.763, 10.234, 6.466], [4.22, 7.123, 6.466], [5.118, 2.456, 6.466], [8.711, 5.567, 6.466], [0.627, 4.011, 6.466], [-0.272, 8.679, 6.466], [6.984, 7.889, 6.467], [7.882, 3.222, 6.467], [4.289, 0.11, 6.467], [-0.202, 1.666, 6.466], [-1.101, 6.333, 6.467], [2.493, 9.445, 6.467], [3.391, 4.778, 6.467], [5.916, 5.194, 6.486], [10.407, 3.638, 6.486], [2.323, 2.082, 6.487], [5.017, 9.861, 6.487], [1.424, 6.75, 6.487], [6.814, 0.526, 6.487], [-3.067, 8.305, 6.486], [3.607, 3.122, 7.298], [0.015, 0.01, 7.298], [2.71, 7.789, 7.299], [7.201, 6.233, 7.298], [-1.782, 9.345, 7.298], [-0.884, 4.677, 7.298], [8.099, 1.566, 7.298], [8.969, 4.142, 7.817], [-4.505, 8.81, 7.818], [0.884, 2.587, 7.818], [4.477, 5.698, 7.818], [5.376, 1.031, 7.818], [-0.014, 7.254, 7.818], [3.579, 10.366, 7.818], [5.763, 6.738, 8.629], [-2.322, 5.182, 8.629], [11.152, 0.515, 8.629], [6.661, 2.071, 8.629], [1.271, 8.294, 8.629], [2.17, 3.627, 8.629], [-3.22, 9.85, 8.629], [6.559, 9.475, 8.652], [3.864, 1.696, 8.652], [7.458, 4.807, 8.651], [-0.627, 3.251, 8.652], [-1.525, 7.919, 8.652], [2.966, 6.363, 8.652], [8.356, 0.14, 8.652], [4.695, 4.041, 8.65], [1.102, 0.93, 8.65], [9.186, 2.486, 8.65], [-0.695, 10.265, 8.65], [3.797, 8.709, 8.65], [0.204, 5.597, 8.65], [8.288, 7.153, 8.649], [10.812, 2.126, 9.583], [-2.662, 6.794, 9.582], [2.728, 0.57, 9.583], [5.422, 8.349, 9.583], [0.931, 9.905, 9.583], [6.321, 3.682, 9.583], [1.829, 5.238, 9.583], [12.459, 0.006, 9.889], [2.577, 7.785, 9.89], [7.069, 6.229, 9.89], [-1.914, 9.341, 9.89], [-1.016, 4.673, 9.89], [3.476, 3.118, 9.889], [7.967, 1.562, 9.89], [5.059, 9.758, 10.734], [10.449, 3.535, 10.734], [2.365, 1.979, 10.734], [-3.025, 8.202, 10.734], [5.958, 5.091, 10.734], [6.856, 0.423, 10.734], [1.466, 6.647, 10.734], [-0.42, 1.524, 10.76], [6.766, 7.747, 10.76], [2.274, 9.303, 10.76], [-2.217, 10.859, 10.76], [-1.319, 6.192, 10.76], [3.173, 4.636, 10.759], [7.664, 3.08, 10.76], [8.635, 5.678, 10.8], [0.551, 4.122, 10.801], [9.534, 1.01, 10.8], [5.042, 2.566, 10.801], [-0.348, 8.789, 10.8], [-4.839, 10.345, 10.801], [4.144, 7.234, 10.8], [8.952, 3.986, 11.523], [-4.522, 8.653, 11.524], [3.562, 10.209, 11.523], [5.359, 0.874, 11.523], [0.867, 2.43, 11.524], [-0.031, 7.097, 11.523], [4.46, 5.542, 11.523], [8.935, 4.261, 13.13], [3.546, 10.483, 13.13], [0.851, 2.705, 13.13], [-0.047, 7.372, 13.13], [-4.54, 8.926, 13.131], [5.342, 1.148, 13.13], [4.444, 5.817, 13.13]], "held_atoms": [0, 1, 2, 3, 4, 5, 6, 7, 8, 9, 10, 11, 12, 13, 14, 15, 16, 17, 18, 19, 20, 21, 22, 23, 24, 25, 26, 27, 28, 29, 30, 31, 32, 33, 34, 35, 36, 37, 38, 39, 40, 41], "kicked_atoms": [126], "direction_of_the_kick": [0, 0, 1], "moves_of_over_0.2_Å_by_the_end_of_the_trial_at_13.76_eV": {"Al 105": [-0.18, 0.11, -0.21], "Al 112": [0.03, 0.12, 0.2], "Al 117": [-0.13, -0.05, 0.14], "O 121": [-0.04, -0.06, 0.2], "O 126": [-0.08, -0.87, 4.51], "Al 144": [0.16, -0.35, 0.79], "F 148": [-0.17, -0.09, 0.07], "F 149": [0.8, 0.7, -0.02]}}, "run_times": ["r²SCAN relaxation in VASP (154 atoms): 549 s on 32 vCPUs (AMD EPYC).", "single point in VASP (r²SCAN), 6 runs (153 to 154 atoms): 109 to 674 s each on 32 vCPUs (AMD EPYC, Intel Xeon).", "single points of a free atom or molecule in VASP, in several spin states (r²SCAN) (1 atoms): 37 s on 16 vCPUs (AMD EPYC).", "a leg of a r²SCAN trajectory in VASP, 15 runs (154 atoms): 1,037 to 9,581 s each on 32 vCPUs (AMD EPYC, Intel Xeon).", "single points in VASP (r²SCAN, r²SCAN+rVV10, PBEsol, RPBE), 2 runs (153 to 154 atoms): 177 to 212 s each on 32 vCPUs (AMD EPYC).", "single points of a free atom or molecule in VASP, in several spin states (r²SCAN, r²SCAN+rVV10, PBEsol, RPBE) (1 atoms): 45 s on 16 vCPUs (AMD EPYC).", "r²SCAN single point in VASP, with Bader's charges by critic2 (154 atoms): 154 s on 32 vCPUs (AMD EPYC).", "single points in VASP (r²SCAN, HSE06), 2 runs (153 to 154 atoms): 943 to 1,091 s each on 32 vCPUs (AMD EPYC).", "single points of a free atom or molecule in VASP, in several spin states (r²SCAN, HSE06) (1 atoms): 55 s on 16 vCPUs (AMD EPYC)."]}